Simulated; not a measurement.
{"material": "amorphous SiO₂/largely crystalline HfO₂ with an oxide layer of 75% Mg and 25% Ta", "family": "dipole layers between amorphous silica and largely crystalline hafnia", "design": {"dopant": "Mg", "codopant": "Ta", "share": 25}, "added_cations_1e14_per_cm2": {"Mg": 5.44, "Ta": 1.81}, "method": "Learned potentials made this structure. NEP89 quenched the two films, and PET-MAD relaxed them, and then, with every mass set to 25 u, melted the middle of the stack at 5000 K, held it at 3200 K for 4.5 ps, cooled it to 1400 K in 9 ps and then to 100 K, and relaxed it. r²SCAN at 500 eV (PAW, Γ point, dipole correction) then relaxed it for up to 12 steps, towards 0.12 eV/Å. Atoms tagged 0 stayed where the potentials put them, and those tagged 2 moved as one body. The undoped stacks' and crystalline oxides' values were calculated beforehand in the DFT code, with the same PAW files. A threshold shift is the vacuum step of a blank, which is the same stack with a layer of HfO₂, less this stack's.", "check_against_measurements": "This method missed its check: for six elements, differences between mean shifts were 0.32 V off, where 0.25 was allowed and predicting no change gives 0.44. That supports a large change's direction, and not its size. The other quantities are unchecked.", "limits": "There is no silicon channel, gate metal or fixed charge, and the layer was put at the interface by hand. The potentials have no explicit long-range electrostatics. PET-MAD's energies favour large dipoles more than r²SCAN's do, so it probably exaggerates differences between layers. The slab's free faces can set its gap. The melt's height is fixed by an assumed volume for each oxide, which the added thickness mostly repeats.", "note": "This is one small glass. Its step scatters from glass to glass by 0.6 to 1.2 V, depending on the layer, so only the mean of many is a prediction. A state's shares are as the DFT code divides it among the atoms, and another division would give other shares.", "zero_of_the_shifts": "The blank only adds HfO₂ to HfO₂, which should shift nothing, yet its vacuum step lies 0.26 ± 0.05 V from that of the stack with no layer, for an unknown cause. So the zero of these shifts is unsure by about that much, and those from the blank were mostly more negative than the measured ones.", "threshold_shift_of_all_cells_V": {"mean": -0.267, "standard_error": 0.081, "cells": 128, "mean_from_the_stack_with_no_layer": -0.003}, "r2SCAN": {"vacuum_step_hafnia_less_silica_eV": -1.923, "slab_gap_eV": 0.775, "highest_filled_state_shares": {"Si": 0.07, "O": 0.93, "Hf": 0.0, "Mg": 0.0, "Ta": 0.0}, "lowest_empty_state_shares": {"Si": 0.0, "O": 0.41, "Hf": 0.11, "Mg": 0.02, "Ta": 0.46}, "threshold_shift_V": 0.297, "largest_force_left_eV_per_angstrom": 0.081, "dopants": {"Mg": {"effective_coordination_number": 4.48, "oxygen_bond_angstrom": 2.063, "share_of_its_oxygens_on_Si": 0.67, "share_of_its_oxygens_on_Hf": 0.5}, "Ta": {"effective_coordination_number": 4.54, "oxygen_bond_angstrom": 1.9, "share_of_its_oxygens_on_Si": 0.3, "share_of_its_oxygens_on_Hf": 0.6}}, "Si_O_Si_bridges": 39, "oxygens_on_one_Si": 18, "O_O_bonds": 0}, "structure_from_the_learned_potentials": {"cell_angstrom": [10.5, 10.5, 29.0], "elements": "Si Si O O Si O O Si O Si Si Si O O O O Si Si O O O O Si O O O O O Si O Si O O O O O Si O Si O Si O O O O O O O O O Si O Si Si Si Si O Si O O O O O Si Si O O O O O O Si O O O O O O Hf O O O O O Hf O O Hf O Hf O O Hf O O O Hf Hf O Hf Hf O O Hf O O O O Hf Hf O Hf Hf Hf O O O O Hf O O O O O O O Hf O Hf Hf O O Hf O O O O Hf Hf Hf O Hf O O Mg O Ta O O O Mg Mg Mg O O Ta O Mg O O O Mg O", "tags": "1001111011100101110100101010010110101001110001111110100011100001001110101122122121122222211111211212222112122221212111122211111121222121212111221111111111111111111", "positions_angstrom": [[8.164, 6.059, 16.325], [10.06, 7.42, 6.563], [2.42, 7.739, 7.701], [3.497, 8.006, 10.026], [8.995, 1.785, 13.156], [9.069, 4.485, 10.13], [6.985, 6.236, 10.113], [6.4, 3.985, 7.109], [5.545, 9.471, 10.576], [1.98, 0.77, 12.487], [6.54, 2.363, 11.689], [7.18, 6.887, 6.256], [9.618, 8.591, 7.615], [8.294, 7.944, 13.656], [2.889, 2.609, 8.625], [0.794, 9.256, 10.105], [10.161, 3.696, 10.932], [7.509, 4.793, 9.855], [6.654, 5.325, 6.167], [0.157, 4.775, 12.01], [2.307, 5.9, 5.906], [6.117, 7.909, 5.526], [3.904, 5.525, 11.555], [0.992, 3.598, 7.099], [4.055, 4.548, 10.28], [8.722, 7.001, 5.697], [1.398, 5.181, 14.157], [6.251, 1.048, 8.673], [8.091, 9.01, 7.979], [4.034, 4.731, 12.965], [3.432, 8.661, 8.551], [2.108, 0.784, 10.894], [6.808, 3.666, 10.846], [0.709, 1.144, 8.547], [4.977, 2.229, 11.905], [4.889, 4.062, 7.679], [4.219, 9.642, 13.64], [2.571, 5.163, 8.38], [4.986, 8.916, 6.151], [2.365, 6.193, 11.75], [1.499, 0.042, 9.504], [0.432, 7.41, 12.711], [0.806, 8.001, 5.659], [0.138, 6.085, 7.324], [6.625, 2.439, 6.528], [1.793, 2.286, 13.055], [7.148, 0.995, 11.078], [7.862, 5.586, 17.887], [9.705, 2.372, 11.814], [4.675, 6.896, 15.05], [4.652, 8.28, 11.161], [2.778, 10.134, 8.544], [1.04, 5.845, 12.758], [1.266, 2.675, 8.434], [3.678, 4.028, 8.745], [6.469, 0.862, 7.048], [4.965, 6.776, 11.664], [3.748, 7.849, 15.955], [3.486, 0.588, 13.319], [7.447, 4.266, 8.308], [7.717, 10.283, 6.992], [4.834, 8.659, 7.757], [3.55, 8.438, 5.464], [6.657, 0.015, 9.916], [1.484, 5.181, 7.154], [7.299, 7.582, 7.742], [0.781, 3.335, 9.845], [7.866, 9.548, 9.478], [10.367, 4.577, 19.55], [5.354, 0.035, 6.123], [3.592, 8.807, 12.341], [2.321, 7.546, 6.086], [5.748, 9.37, 13.7], [0.224, 2.859, 17.858], [3.73, 4.422, 23.485], [6.176, 7.917, 23.532], [7.924, 0.968, 19.895], [6.495, 6.165, 21.72], [7.612, 0.917, 22.0], [2.614, 4.555, 19.901], [3.775, 6.162, 21.524], [1.288, 1.328, 15.857], [7.798, 7.82, 19.824], [9.029, 9.664, 21.523], [7.613, 4.416, 22.006], [8.983, 7.917, 23.481], [3.729, 0.918, 23.475], [2.364, 7.914, 22.002], [6.171, 0.912, 23.525], [1.509, 1.113, 17.815], [5.345, 2.376, 18.624], [1.471, 9.502, 17.443], [0.691, 7.665, 16.96], [2.274, 7.19, 15.788], [8.977, 0.919, 23.477], [5.312, 5.788, 18.903], [9.003, 6.174, 19.465], [10.277, 6.165, 23.109], [6.373, 1.242, 16.373], [2.364, 4.416, 22.006], [5.029, 9.663, 23.104], [6.494, 2.667, 21.718], [1.249, 9.666, 21.722], [4.389, 2.351, 16.626], [5.33, 2.466, 14.653], [6.174, 4.412, 23.536], [7.991, 9.702, 17.895], [9.023, 2.67, 21.524], [5.026, 6.163, 23.112], [2.361, 0.917, 22.005], [3.774, 2.673, 21.526], [7.219, 2.897, 15.369], [7.616, 7.914, 22.006], [6.67, 0.793, 18.269], [1.245, 6.164, 21.715], [2.442, 0.704, 19.738], [2.719, 8.043, 19.847], [5.797, 3.926, 16.605], [9.252, 2.59, 19.346], [8.981, 4.422, 23.482], [3.777, 9.662, 21.52], [1.244, 2.665, 21.715], [4.162, 8.009, 17.528], [7.935, 2.69, 17.837], [7.202, 7.361, 16.248], [10.294, 0.735, 19.053], [3.573, 9.751, 19.021], [9.086, 0.151, 13.204], [10.276, 9.664, 23.111], [3.527, 6.319, 19.372], [0.926, 7.913, 23.532], [0.92, 0.917, 23.534], [5.026, 2.665, 23.111], [9.758, 6.394, 16.442], [0.924, 4.413, 23.532], [7.838, 4.317, 19.949], [3.733, 7.916, 23.474], [9.22, 9.561, 19.391], [10.275, 2.666, 23.109], [6.358, 4.117, 18.509], [2.703, 2.998, 17.808], [3.85, 2.777, 13.419], [6.5, 9.664, 21.712], [9.023, 6.167, 21.523], [6.557, 8.141, 18.058], [7.412, 2.366, 13.149], [1.448, 4.25, 18.452], [10.488, 8.823, 15.284], [3.115, 3.457, 15.296], [3.496, 9.282, 15.093], [0.952, 2.972, 14.782], [1.767, 8.179, 11.336], [3.241, 5.432, 14.796], [1.875, 6.006, 17.925], [10.212, 7.765, 18.855], [9.799, 8.882, 13.548], [3.591, 0.579, 17.353], [1.611, 10.06, 15.268], [9.375, 2.451, 14.592], [7.887, 4.822, 15.328], [5.55, 9.76, 18.945], [6.482, 7.746, 14.458], [1.166, 10.05, 13.165]]}, "structure_after_r2SCAN": {"cell_angstrom": [10.5, 10.5, 29.0], "elements": "Si Si O O Si O O Si O Si Si Si O O O O Si Si O O O O Si O O O O O Si O Si O O O O O Si O Si O Si O O O O O O O O O Si O Si Si Si Si O Si O O O O O Si Si O O O O O O Si O O O O O O Hf O O O O O Hf O O Hf O Hf O O Hf O O O Hf Hf O Hf Hf O O Hf O O O O Hf Hf O Hf Hf Hf O O O O Hf O O O O O O O Hf O Hf Hf O O Hf O O O O Hf Hf Hf O Hf O O Mg O Ta O O O Mg Mg Mg O O Ta O Mg O O O Mg O", "tags": "1001111011100101110100101010010110101001110001111110100011100001001110101122122121122222211111211212222112122221212111122211111121222121212111221111111111111111111", "positions_angstrom": [[8.384, 6.272, 16.261], [10.06, 7.42, 6.563], [2.42, 7.739, 7.701], [3.533, 8.042, 10.033], [9.123, 1.925, 13.119], [9.136, 4.685, 10.073], [6.949, 6.305, 10.079], [6.4, 3.985, 7.109], [5.592, 9.532, 10.563], [2.124, 0.878, 12.444], [6.664, 2.428, 11.648], [7.18, 6.887, 6.256], [9.618, 8.591, 7.615], [8.501, 8.089, 13.681], [2.889, 2.609, 8.625], [0.822, 9.326, 10.18], [10.191, 3.85, 10.877], [7.541, 4.915, 9.816], [6.654, 5.325, 6.167], [0.224, 4.889, 11.984], [2.307, 5.9, 5.906], [6.117, 7.909, 5.526], [3.988, 5.586, 11.512], [0.992, 3.598, 7.099], [4.08, 4.566, 10.268], [8.722, 7.001, 5.697], [1.508, 5.267, 14.137], [6.251, 1.048, 8.673], [8.091, 9.01, 7.979], [4.143, 4.826, 12.933], [3.432, 8.661, 8.551], [2.206, 0.856, 10.851], [6.967, 3.733, 10.843], [0.709, 1.144, 8.547], [5.098, 2.327, 11.866], [4.889, 4.062, 7.679], [4.378, 9.751, 13.57], [2.571, 5.163, 8.38], [4.986, 8.916, 6.151], [2.449, 6.253, 11.726], [1.527, 0.08, 9.515], [0.583, 7.514, 12.75], [0.806, 8.001, 5.659], [0.138, 6.085, 7.324], [6.625, 2.439, 6.528], [1.928, 2.391, 13.004], [7.238, 1.037, 11.055], [8.115, 5.779, 17.822], [9.759, 2.517, 11.755], [4.865, 7.023, 14.982], [4.726, 8.322, 11.13], [2.778, 10.134, 8.544], [1.131, 5.932, 12.74], [1.266, 2.675, 8.434], [3.678, 4.028, 8.745], [6.469, 0.862, 7.048], [5.03, 6.836, 11.654], [3.944, 7.98, 15.884], [3.64, 0.696, 13.258], [7.447, 4.266, 8.308], [7.717, 10.283, 6.992], [4.834, 8.659, 7.757], [3.55, 8.438, 5.464], [6.714, 0.052, 9.91], [1.484, 5.181, 7.154], [7.299, 7.582, 7.742], [0.797, 3.394, 9.814], [7.908, 9.572, 9.473], [10.596, 4.837, 19.514], [5.354, 0.035, 6.123], [3.701, 8.88, 12.33], [2.321, 7.546, 6.086], [5.909, 9.478, 13.613], [0.446, 3.099, 17.854], [3.984, 4.658, 23.438], [6.429, 8.152, 23.485], [8.148, 1.187, 19.849], [6.749, 6.4, 21.673], [7.866, 1.152, 21.953], [2.867, 4.788, 19.862], [4.028, 6.397, 21.477], [1.419, 1.512, 15.808], [8.024, 8.055, 19.776], [9.282, 9.9, 21.476], [7.866, 4.651, 21.959], [9.236, 8.153, 23.434], [3.983, 1.153, 23.428], [2.617, 8.149, 21.955], [6.424, 1.148, 23.478], [1.702, 1.362, 17.752], [5.564, 2.615, 18.588], [1.76, 9.702, 17.404], [0.914, 7.874, 16.916], [2.466, 7.327, 15.713], [9.23, 1.154, 23.43], [5.561, 6.022, 18.865], [9.223, 6.408, 19.405], [10.53, 6.4, 23.062], [6.603, 1.493, 16.329], [2.617, 4.652, 21.959], [5.282, 9.898, 23.057], [6.748, 2.902, 21.671], [1.502, 9.901, 21.675], [4.597, 2.585, 16.57], [5.497, 2.668, 14.605], [6.428, 4.647, 23.489], [8.188, 9.937, 17.837], [9.276, 2.906, 21.477], [5.28, 6.399, 23.065], [2.614, 1.152, 21.958], [4.027, 2.908, 21.478], [7.398, 3.114, 15.273], [7.869, 8.15, 21.959], [6.877, 1.032, 18.221], [1.498, 6.4, 21.668], [2.669, 0.924, 19.658], [2.964, 8.263, 19.803], [6.007, 4.16, 16.547], [9.468, 2.831, 19.3], [9.234, 4.658, 23.435], [4.03, 9.898, 21.472], [1.497, 2.901, 21.668], [4.364, 8.166, 17.452], [8.155, 2.913, 17.819], [7.399, 7.56, 16.204], [10.502, 0.951, 18.976], [3.747, 9.964, 18.893], [9.273, 0.306, 13.211], [10.529, 9.9, 23.064], [3.775, 6.552, 19.316], [1.179, 8.148, 23.485], [1.173, 1.152, 23.486], [5.279, 2.901, 23.064], [9.98, 6.612, 16.385], [1.177, 4.648, 23.485], [8.065, 4.555, 19.902], [3.986, 8.151, 23.427], [9.413, 9.8, 19.333], [10.528, 2.901, 23.062], [6.589, 4.345, 18.442], [2.913, 3.233, 17.744], [3.99, 2.882, 13.38], [6.753, 9.899, 21.665], [9.276, 6.402, 21.476], [6.762, 8.384, 17.976], [7.527, 2.444, 13.115], [1.686, 4.493, 18.436], [10.686, 9.03, 15.289], [3.265, 3.601, 15.24], [3.687, 9.418, 15.044], [1.102, 3.158, 14.714], [1.864, 8.239, 11.335], [3.383, 5.573, 14.725], [2.113, 6.236, 17.889], [10.42, 8.011, 18.793], [9.994, 9.035, 13.547], [3.798, 0.822, 17.246], [1.82, 10.251, 15.234], [9.502, 2.642, 14.533], [8.091, 5.049, 15.252], [5.729, 9.992, 18.84], [6.667, 7.864, 14.385], [1.341, 10.161, 13.155]]}, "run_times": ["melt and quench of 2 cells with the learned potential PET-MAD, 64 runs (163 atoms): 2,509 to 5,820 s each on 4 vCPUs (AMD EPYC, Intel Xeon).", "r²SCAN relaxation, 128 runs (163 atoms): 96 to 949 s each on 16 vCPUs (AMD EPYC, Intel Xeon).", "HSE06 single point, 4 runs (163 atoms): 372 to 1,101 s each on 16 vCPUs (AMD EPYC, Intel Xeon)."]}